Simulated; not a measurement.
{"subject": "InAlP₂ with C on 6.25% of the In sites (6.8×10²⁰ cm⁻³)", "series": ["Dopants on 6.25% of the In sites of InAlP₂ (6.8×10²⁰ cm⁻³)", "C on In in InAlP₂"], "host": {"name": "InAlP₂", "space_group": "P-4m2", "conventional_vectors_ang": {"a": [0.0, -4.016, 0.0], "b": [4.016, 0.0, 0.0], "c": [0.0, 0.0, 5.694]}, "about": "Its lattice was relaxed beforehand in our DFT code, with r²SCAN. It's an ordered model of an alloy whose real crystals are usually disordered.", "conduction_edge_at": "M", "valence_edge_at": "Γ"}, "cell": {"about": "One neutral dopant in a periodic cell with the undoped lattice, so the dopants form an ordered array, all of them substitutional, with no pairs, clusters or compensating defects. It doesn't show whether so much can be dissolved, or how much of it would be active in a real sample. In particular, one neutral dopant can't form a negative DX centre by taking another's electron.", "formula": "In15Al16P32C", "nearest_dopants_apart_ang": 11.4, "vectors_ang": [[0.0, 0.0, -11.388], [8.033, 8.033, 5.694], [8.033, -8.033, -5.694]]}, "structure": {"method": "r²SCAN in VASP 6.6.1 (our patched build), on a k-mesh of 3×3×3, through Γ, with our own optimiser. PBEsol first relaxed 6 starts with no symmetry in a cell of 64 atoms: the dopant on its site, with its neighbours moved out or in, with a bond broken in either of two ways, and shaken. r²SCAN then relaxed the lowest few there, each with the symmetry that it nearly had, and the best once more with no symmetry and a bond stretched. A form with less symmetry is taken only if it's lower by about 0.03 eV. In r²SCAN, a dopant whose valence differs from the replaced atom's began with a moment, and unless one is given lost it, or was lower without it. A hybrid's own relaxation, which wasn't run, might trap a carrier that this leaves free.", "site": "In site, beside 4 P", "point_group": "m", "keeps_the_site's_symmetry": false, "dopant's_move_ang": 0.66, "bonds_ang": ["P 1.877", "P 1.877", "P 1.890", "P 3.024"], "moment_bohr_magnetons": 1.0, "the_replaced_atom's_bonds_ang": ["P 2.538", "P 2.538", "P 2.538", "P 2.538"], "atoms_near_the_dopant_ang": ["C 0.000 0.000 0.000", "P 1.597 -0.358 -0.918", "P -1.597 -0.358 -0.918", "P 0.000 1.158 1.494", "P 0.000 -2.369 1.880", "Al 1.951 1.560 -2.393", "Al -1.951 1.560 -2.393", "In 0.000 3.489 0.380", "Al -1.880 -2.471 -2.311", "Al 1.880 -2.471 -2.311", "Al 1.977 1.353 3.091", "Al -1.977 1.353 3.091", "In 3.861 -0.518 0.437", "In -3.861 -0.518 0.437", "P 0.000 1.543 -3.759"], "other_forms": [{"energy_over_it_eV": 0.21, "site": "In site, beside 4 P", "point_group": "-42m", "keeps_the_site's_symmetry": true, "dopant's_move_ang": 0.0, "bonds_ang": ["P 2.056", "P 2.056", "P 2.056", "P 2.056"], "moment_bohr_magnetons": 0.9}], "notes": ["Another site or form lies close, and the other methods might prefer it."]}, "lattice_strain": {"method": "r²SCAN in VASP 6.6.1 (our patched build): the doped cell's stress, less the undoped cell's and corrected for the plane waves' cutoff and the forces left on its atoms, over the host's stiffness. This is the strain that would free the cell, to first order, averaged over the dopant's orientations. It includes the free carriers' own effect. The bands below are at the undoped lattice, and the gap's further change is the undoped host's under this strain, in r²SCAN.", "known_error": "Against measured lattices, for 17 dopants in Si, Ge, diamond, GaAs, GaSb and two oxides, the median error in the strain over the dopants' density was 0.25 Å³, or 9%, with every sign right, which passed our check. In those oxides, Nb's in SrTiO₃ was 1% too large, and Sn's in In₂O₃ 37% too small. It has no layered host.", "mean_linear_strain_percent": -0.647, "by_axis_percent": {"across c": -0.578, "along c": -0.785}, "linear_strain_over_the_dopants'_density_ang3": -9.51, "gap's_further_change_eV": -0.027}, "bands": {"method": "Each method is a self-consistent run in VASP 6.6.1 (our patched build) on the structure above, with a Gaussian smearing of 0.08 eV and no spin–orbit coupling. Our own script unfolds its orbitals by projecting them on the host's Bloch states. A doped cell's band edge is where most of the weight of the host's edge state has gone, so the dopant's own states may lie in the gap beyond it. Where the dopant splits degenerate states, an edge or valley is the mean of those that fold onto one k-point of the cell. Changes are from the same cell with no dopant, and an edge's own shift is against the mean potential at the cores of the host's atoms beyond the dopant's neighbours. A share on an atom is that of the weight within all the atoms' spheres. Carriers count as free where over half of their orbital (or 35%, if that gives a whole number of them) lies on the host's few states nearest the edge, or nearly all on its nearest dozen, and the edge itself holds some. Two filled orbitals that share one such state evenly count as one. The plane waves reach 430 eV, with the PAW files Al_GW, C_GW, In_d_GW and P_GW. Levels are from the doped cell's valence edge, and their ranges are over the k-points that were run. The dopant's own are the states with over a quarter of their weight on it, within the energies that were looked at. For these levels, an edge that isn't well defined is taken as the undoped cell's, aligned by the potential at the cores, or, in a cell with no free carriers or partly filled band, as its lowest empty level, if that is higher.", "known_error": "Which of a dopant's carriers are bound, and its own levels, weren't checked against measurements, and one dopant in a cell can't be a mixture of charge states. Mo on 6.25% of In₂O₃'s In sites has no free electrons here in HSE06, though measured Mo-doped films have 2 to 5×10²⁰ cm⁻³. In our tests on F in ZnO and Al in Si, a cutoff of 620 eV with finer grids moved the meta-GGAs' change of gap, Fermi level and mass by at most 1%. For Al in 54 atoms of Si, a finer k-mesh moved HSE06's by 3%, 1% and under 1%. The array's shape matters. For 147 dopants in two shapes of cell, scaled to one concentration, r²SCAN's change of gap differed by a median of 0.012 eV (28% of it), and for one in ten by over 0.04 eV, or more than its own size. ", "r²SCAN, a meta-GGA": {"k_mesh": "3×3×3, through Γ", "spin": "It was started with a moment, and the array's moments are all parallel. An edge's level is the two spins' mean.", "outcome": "It gives no free carriers.", "moment_bohr_magnetons": {"cell": 1.0, "in_the_dopant's_sphere": 0.36, "in_its_neighbours'": 0.04}, "undoped_gap_eV": 1.92, "gap_change_eV": 0.053, "conduction_edge": {"shift_eV": 0.083, "weight_kept_percent": 71, "on_the_dopant_percent": 1.3, "split_in_the_minority_spin_between": [{"shift_eV": -0.497, "weight_percent": 11}, {"shift_eV": 0.049, "weight_percent": 52}, {"shift_eV": 0.22, "weight_percent": 17}], "minority_spin_over_majority_eV": -0.012}, "valence_edge": {"shift_eV": 0.03, "weight_kept_percent": 73, "on_the_dopant_percent": 0.5, "split_in_the_majority_spin_between": [{"shift_eV": -0.029, "weight_percent": 44}, {"shift_eV": 0.082, "weight_percent": 28}, {"shift_eV": 0.411, "weight_percent": 11}], "minority_spin_over_majority_eV": 0.032}, "gap_between_the_cell's_filled_and_empty_bands_at_the_k_points_run_eV": 0.979, "next_valleys": [{"band": "conduction", "at": "0.21 of the way from Γ to Z", "from_the_edge_when_undoped_eV": 0.134, "change_eV": null}, {"band": "conduction", "at": "R", "from_the_edge_when_undoped_eV": 0.267, "change_eV": -0.321}], "impurity_bands_in_the_gap": [{"spin": "majority", "mean_eV": 0.36, "range_eV": [0.25, 0.41], "filled_percent": 100, "on_the_dopant_percent": 30, "on_its_neighbours_percent": 30, "can_hold_electrons": 1}, {"spin": "minority", "mean_eV": 1.46, "range_eV": [1.38, 1.52], "filled_percent": 0, "on_the_dopant_percent": 33, "on_its_neighbours_percent": 19, "can_hold_electrons": 1}, {"spin": "majority", "mean_eV": 1.85, "range_eV": [1.63, 1.94], "filled_percent": 0, "on_the_dopant_percent": 12, "on_its_neighbours_percent": 26, "can_hold_electrons": 1}], "dopant's_own_levels": [{"shell": "p", "lies": "in the gap", "spin": "majority", "mean_eV": 0.36, "range_eV": [0.3, 0.41], "filled_percent": 100, "on_the_dopant_percent": 30}, {"shell": "p", "lies": "in the gap", "spin": "minority", "mean_eV": 1.46, "range_eV": [1.39, 1.52], "filled_percent": 0, "on_the_dopant_percent": 33}], "energies_looked_at_eV": [-1.0, 4.6], "notes": ["The cell's own gap is narrower than that between these edges, since other states lie between them."]}, "TASK, a meta-GGA made for band gaps": {"k_mesh": "3×3×3, through Γ", "spin": "It was started with a moment, and the array's moments are all parallel. An edge's level is the two spins' mean.", "outcome": "It gives no free carriers.", "moment_bohr_magnetons": {"cell": 1.0, "in_the_dopant's_sphere": 0.39, "in_its_neighbours'": 0.02}, "undoped_gap_eV": 2.321, "conduction_edge": {"note": "It isn't well defined, since the dopant spreads its weight over levels that lie well apart.", "split_in_the_majority_spin_between": [{"shift_eV": -0.151, "weight_percent": 31}, {"shift_eV": 0.08, "weight_percent": 47}, {"shift_eV": 0.386, "weight_percent": 7}]}, "valence_edge": {"shift_eV": 0.051, "weight_kept_percent": 74, "on_the_dopant_percent": 0.4, "split_in_the_majority_spin_between": [{"shift_eV": -0.023, "weight_percent": 45}, {"shift_eV": 0.12, "weight_percent": 30}, {"shift_eV": 0.566, "weight_percent": 8}], "minority_spin_over_majority_eV": 0.033}, "gap_between_the_cell's_filled_and_empty_bands_at_the_k_points_run_eV": 1.056, "next_valleys": [{"band": "conduction", "at": "0.21 of the way from Γ to Z", "from_the_edge_when_undoped_eV": 0.366, "change_eV": null}, {"band": "conduction", "at": "R", "from_the_edge_when_undoped_eV": 0.37, "change_eV": null}], "impurity_bands_in_the_gap": [{"spin": "majority", "mean_eV": 0.49, "range_eV": [0.39, 0.54], "filled_percent": 100, "on_the_dopant_percent": 33, "on_its_neighbours_percent": 31, "can_hold_electrons": 1}, {"spin": "minority", "mean_eV": 1.67, "range_eV": [1.59, 1.71], "filled_percent": 0, "on_the_dopant_percent": 37, "on_its_neighbours_percent": 22, "can_hold_electrons": 1}], "dopant's_own_levels": [{"shell": "p", "lies": "in the gap", "spin": "majority", "mean_eV": 0.49, "range_eV": [0.44, 0.54], "filled_percent": 100, "on_the_dopant_percent": 33}, {"shell": "p", "lies": "in the gap", "spin": "minority", "mean_eV": 1.67, "range_eV": [1.63, 1.71], "filled_percent": 0, "on_the_dopant_percent": 37}], "energies_looked_at_eV": [-1.1, 5.2], "notes": ["This method puts another state lowest at the conduction edge's k-point than the others do, so its edge and its change of gap are that state's."]}, "LAK, a meta-GGA made for gaps and bonding": {"k_mesh": "3×3×3, through Γ", "spin": "It was started with a moment, and the array's moments are all parallel. An edge's level is the two spins' mean.", "outcome": "It gives no free carriers.", "moment_bohr_magnetons": {"cell": 1.0, "in_the_dopant's_sphere": 0.37, "in_its_neighbours'": 0.03}, "undoped_gap_eV": 2.325, "gap_change_eV": 0.017, "conduction_edge": {"shift_eV": 0.069, "weight_kept_percent": 72, "on_the_dopant_percent": 1.3, "split_in_the_minority_spin_between": [{"shift_eV": -0.671, "weight_percent": 8}, {"shift_eV": 0.044, "weight_percent": 48}, {"shift_eV": 0.188, "weight_percent": 18}], "minority_spin_over_majority_eV": -0.017}, "valence_edge": {"shift_eV": 0.052, "weight_kept_percent": 73, "on_the_dopant_percent": 0.3, "split_in_the_minority_spin_between": [{"shift_eV": -0.171, "weight_percent": 12}, {"shift_eV": -0.018, "weight_percent": 44}, {"shift_eV": 0.192, "weight_percent": 29}], "minority_spin_over_majority_eV": 0.024}, "gap_between_the_cell's_filled_and_empty_bands_at_the_k_points_run_eV": 1.098, "next_valleys": [{"band": "conduction", "at": "0.21 of the way from Γ to Z", "from_the_edge_when_undoped_eV": 0.137, "change_eV": null}, {"band": "conduction", "at": "R", "from_the_edge_when_undoped_eV": 0.323, "change_eV": null}], "impurity_bands_in_the_gap": [{"spin": "majority", "mean_eV": 0.44, "range_eV": [0.35, 0.48], "filled_percent": 100, "on_the_dopant_percent": 31, "on_its_neighbours_percent": 32, "can_hold_electrons": 1}, {"spin": "minority", "mean_eV": 1.65, "range_eV": [1.58, 1.69], "filled_percent": 0, "on_the_dopant_percent": 37, "on_its_neighbours_percent": 20, "can_hold_electrons": 1}, {"spin": "majority", "mean_eV": 2.16, "range_eV": [1.98, 2.24], "filled_percent": 0, "on_the_dopant_percent": 13, "on_its_neighbours_percent": 29, "can_hold_electrons": 1}], "dopant's_own_levels": [{"shell": "p", "lies": "in the gap", "spin": "majority", "mean_eV": 0.44, "range_eV": [0.39, 0.48], "filled_percent": 100, "on_the_dopant_percent": 31}, {"shell": "p", "lies": "in the gap", "spin": "minority", "mean_eV": 1.65, "range_eV": [1.6, 1.69], "filled_percent": 0, "on_the_dopant_percent": 37}], "energies_looked_at_eV": [-1.0, 4.9], "notes": ["The cell's own gap is narrower than that between these edges, since other states lie between them."]}, "no_result": {"HSE06": "It wasn't run in this cell."}, "agreement": "The methods agree on the number of free carriers. At the undoped lattice the gap widens in r²SCAN and LAK."}, "run_times": ["PBEsol relaxation of a doped cell in VASP, 6 runs (64 atoms): 327 to 740 s each on 8 vCPUs (AMD EPYC, Intel Xeon).", "r²SCAN relaxation of a doped cell in VASP, 3 runs (64 atoms): 1,299 to 5,298 s each on 32 vCPUs (AMD EPYC, Intel Xeon).", "r²SCAN bands of the doped cell in VASP (64 atoms): 2,807 s on 32 vCPUs (AMD EPYC).", "r²SCAN bands of the undoped cell in VASP (64 atoms): 936 s on 32 vCPUs (Intel Xeon).", "TASK bands of the doped cell in VASP (64 atoms): 3,060 s on 32 vCPUs (AMD EPYC).", "TASK bands of the undoped cell in VASP (64 atoms): 1,315 s on 32 vCPUs (AMD EPYC).", "LAK bands of the doped cell in VASP (64 atoms): 1,743 s on 32 vCPUs (AMD EPYC).", "LAK bands of the undoped cell in VASP (64 atoms): 1,003 s on 32 vCPUs (AMD EPYC).", "r²SCAN stress of the doped cell in VASP (64 atoms): 2,520 s on 32 vCPUs (AMD EPYC).", "r²SCAN stress of the undoped cell in VASP (64 atoms): 950 s on 32 vCPUs (AMD EPYC)."]}